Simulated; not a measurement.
{"formula": "SiC", "space_group": "P6_3mc", "property": "point defect", "of": {"defect": "interstitial P"}, "method": {"name": "DD-RSH-CAM supercell at one k-point, with the atoms relaxed from where r²SCAN left them after a search in PBEsol, and corrected for its size, with r²SCAN's changes of energy in a larger supercell of 184 atoms", "program": "VASP 6.6.1, with our DFT code for the band gap and the permittivities, and pydefect 0.10.1 for the correction", "known_error": "This sort of defect wasn't checked systematically, but donors' levels deeper than 0.1 eV were 0.4 eV from measured ones on average, and anion vacancies' 0.2 eV; those tests had no larger supercell and no relaxation in the hybrid. This method failed a later check on impurities of many sorts, though it would have passed without the cases in Ge. It missed 6 of 24 measured levels, and we allowed at most a fifth. With each missed one put at a band edge, it was off by 19% of the gap on average, and a guess of mid-gap by 28%. That leaves out 82 more, which it hadn't settled or hadn't been run for. Of the 17 in hosts other than Ge it missed 3, and was off by 14%, against that guess's 25%."}, "notes": ["Charges from +3 to −3 were calculated, in a supercell of 96 atoms whose images lie 10.1 Å apart. There, at one mean-value k-point, away from Γ, VASP relaxed 39 defect structures with PBEsol, and then, with r²SCAN, the best at each charge that the defect held. A relaxation stops, often at its first step in the second functional, once it is predicted to gain under 4 meV more in the first or 8 meV in the second, and that gain is counted. One that runs out of steps may have up to 50 meV left. The size correction (after Kumagai and Oba) uses a static permittivity of 9.8 to 10.4 by axis.", "The search stops at a charge of +3, though the defect has more electrons to lose. So a level may be missing where the Fermi level is low.", "Each charge's spin was chosen at a k-point that splits degenerate levels, and in PBEsol unless another came close there, so a higher one may be the true one. Only its likeliest places were calculated, so a lower one may have been missed. Only the nearest neighbours are listed, so longer bonds may be left out.", "The remaining notes are on the crystal's structure and ground state.", "A crystal with this formula and space group has been made, but this one began from another, predicted structure, and needn't have the same arrangement of atoms.", "The gap in r²SCAN is typically 20 to 30% too narrow, by our tests."], "structure": {"cell": {"a": 3.078, "c": 10.076}, "sites": [["Si", "2a", 0, 0, 0], ["Si", "2b", "1/3", "2/3", 0.2501], ["C", "2a", 0, 0, 0.1874], ["C", "2b", "1/3", "2/3", 0.4381]], "relaxed_in": "r²SCAN", "starting_structure": "a calculated one from the Alexandria database"}, "values": {"host_band_gap_eV": 3.36, "stable_charges": [3, 1, -1], "further_charges_may_be_stable": true, "transition_levels": [{"charges": "+3/+1", "above_valence_band_eV": 1.17, "below_conduction_band_eV": 2.18}, {"charges": "+1/-1", "above_valence_band_eV": 2.35, "below_conduction_band_eV": 1.01}]}, "ground_state": {"method": "r²SCAN", "program": "our DFT code", "energy_above_hull_meV_per_atom": 0, "magnetic_order": "none"}, "notes_on_the_results": {"notes": ["VASP then relaxed the perfect cell and seven of the defect's structures in DD-RSH-CAM, on the same lattice. The perfect cell's atoms hardly moved. The valence-band top is the perfect cell's highest level, moved by r²SCAN's step from its k-point to the true top, and the gap of 3.4 eV is DD-RSH-CAM's by our DFT code. DD-RSH-CAM's share of exact exchange falls from 100% at short range to 15% at long range, which is the inverse of the crystal's electronic permittivity, and is half way between at 0.3 Å.", "With r²SCAN, VASP also relaxed the states that are stable or nearly so in a larger supercell, of 184 atoms whose images lie 13.0 Å apart, and corrected them likewise. That changed their energies by −0.20 eV at +3, −0.08 eV at +2, −0.07 eV at +1, −0.08 eV at 0 and −0.15 eV at −1. DD-RSH-CAM wasn't run in that cell, and its energies at those charges are given the same changes.", "As the Fermi level rises through the gap, the defect's charge goes from +3 to +1, then −1. (+3/+1) lies 1.17 eV above the valence-band top and 2.18 eV below the conduction-band bottom. It takes more than one electron at once (negative U), and there the charge +2 lies 0.63 eV higher. (+1/−1) lies 2.35 eV above the valence-band top and 1.01 eV below the conduction-band bottom. It takes more than one electron at once, but there the charge 0 lies 0.03 eV higher, so near that a negative U isn't shown.", "Counting from the valence-band top, the study from r²SCAN's energies, in HSE06's gap of 3.1 eV, has (+3/+1) at 1.10 eV; (+1/−1) at 2.29 eV. That puts (+3/+1) 2.04 eV and (+1/−1) 0.85 eV below HSE06's conduction-band bottom.", "At a charge of −1, it has 1 C at 1.75 Å and 1 Si at 1.98 Å. At a charge of +1, it has 2 C at 1.79 Å and 1 Si at 2.02 Å, and one Si atom has moved 1.2 Å away from it. At a charge of +3, it has 3 C at 1.81 Å.", "The defect's own relaxation in DD-RSH-CAM gained 0.01 eV at +3, 0.02 eV at +2, 0.01 eV at +1, 0.02 eV at 0, 0.02 eV at −1, 0.01 eV at −2 and 0.02 eV at −3.", "The following capture's numbers are only for information, and aren't settled, since one of its two states isn't counted as stable. At a charge of −1 the defect can capture a hole from the valence-band top, which frees 2.31 eV. The atoms then move, by 1.2 amu^½ Å in mass-weighted distance, and give 0.47 eV to phonons, so the emission peaks at 1.85 eV. Of that relaxation, 0.10 eV is the correction for the cell's size, mostly for the ions' polarisation beyond it. The motion and its forces are only those within the cell. By the forces that set off that motion, the phonons' mean energy is 76 meV, and so the Huang–Rhys factor is 6.2. That makes the band 0.44 eV wide at half its height in the cold, and 0.47 eV at 300 K. The two states' parabolas cross 1.8 eV up, which is the classical barrier to capture without light. Any error in DD-RSH-CAM's gap passes into these energies. This capture is at the level (0/−1), 2.31 eV above the valence-band top and 1.04 eV below the conduction-band bottom. That isn't among the levels above, since the state at a charge of 0 misses being stable by 0.03 eV where it comes nearest. In that state, with one unpaired electron and 43% of the atoms' spin on one P, it has 1 C at 1.72 Å and 1 Si at 2.02 Å.", "The functionals r²SCAN, HSE06 and DD-RSH-CAM agree that this defect can turn positive (a donor level) or negative (an acceptor level), and that it is stable at a charge of +3, +1 and −1. A level counts here however deep it is, and needn't dope the crystal. Further charges may be stable in each. Of the levels that can be compared, (+1/−1) differs most: r²SCAN, HSE06 and DD-RSH-CAM put it 73%, 70% and 70% of the way up their gaps, and differ by 3% of the gap. These results aren't independent: each hybrid starts from r²SCAN's structures and spins and tries no other charge, and r²SCAN takes HSE06's band edges.", "Across a series of dopants between the atoms in this crystal, r²SCAN, HSE06 and DD-RSH-CAM mostly agree on the trend of the levels that all three give as values. Among 19 dopants, 210 pairs of those levels have the same charges and lie at least 5% of the gap apart in some functional, and all three put 181 of these pairs in the same order. That leaves out any level that one of them doesn't settle, on which they may agree less. On whether a dopant can turn positive, negative, both or neither anywhere in the gap, they agree for 19 of the 19 whose stable charges all three give."]}, "run_times": {"this_property": ["Our DFT code, r²SCAN DFPT permittivity and Born charges with their ground state (8 atoms, 192 k-points, further k-points of its own for the field's response): 10 s on 4 vCPUs (AMD EPYC).", "Our DFT code, RPA@r²SCAN dielectric matrix at one q-point with its ground state (8 atoms, 9 k-points, 742 empty bands, 150 eV screening cutoff): 9 s on 4 vCPUs (AMD EPYC).", "Our DFT code, DD-RSH-CAM single point (8 atoms, 192 k-points): 10 s on 16 vCPUs (AMD EPYC).", "Our DFT code, DD-RSH-CAM's screened stand-in single point with band energies (8 atoms, 192 k-points, bands at 2 k-points): 21 s on 16 vCPUs (AMD EPYC).", "Our DFT code, r²SCAN single point (8 atoms, 192 k-points): 10 s on 4 vCPUs (Intel Xeon).", "Our DFT code, HSE06 single point with band energies (8 atoms, 192 k-points, bands at 2 k-points): 10 s on 16 vCPUs (Intel Xeon).", "Our DFT code, r²SCAN single point with band energies (8 atoms, 300 k-points, bands at 4 k-points): 7 s on 4 vCPUs (Intel Xeon).", "Our DFT code, r²SCAN DFPT Γ-point phonons, permittivity and Born charges with their ground state (8 atoms, 192 k-points, further k-points of its own for the field's response): 13 s on 16 vCPUs (Intel Xeon).", "pydefect, finite-size charge corrections, 54 runs: 2 to 4 s each on 4 vCPUs (AMD EPYC), summing to 2.3 min.", "Its runs, timed or not, include those on the perfect crystal, and the semilocal search for the defect's structures."]}}